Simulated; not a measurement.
{"formula": "Yb2Te5O13", "space_group": "P-1", "property": "magnetic ground state among collinear orders", "method": {"name": "r²SCAN+rVV10", "program": "dft", "known_error": "On compounds of Ce, Yb and the actinides in our tests, it told rightly whether a magnet has a net moment or is an antiferromagnet in 29 of 41, and gave moments to 30 of 43 that have no magnetic order. Its competing phases and elements may have used any of our builds. Put on one zero, their energies agreed within 0.13 meV per atom in nine of ten, but about one magnetic run in fifty ended in another state."}, "notes": ["The moments are spins alone, and a site's is that within a sphere whose radius is about 0.4 of its atom's shortest bond.", "A label such as Yb1 counts that element's sites, in the structure's order.", "The values with spin–orbit coupling rest on a further run, with no atom moved and the spins started along c. All the others leave it out.", "r²SCAN binds trivalent Yb too weakly, by about 0.6 eV for each Yb atom beyond its usual error, and divalent YbCl₂ by 0.4, in our tests against measurement. It also puts Yb's filled 4f levels too high, which narrows the gap of a compound of divalent Yb or closes it.", "Beside the open 4f shell of trivalent Ce, Eu or Yb, the gap in r²SCAN+rVV10 usually opens at the 4f levels, and was 4 to 8 times too narrow in our tests on five oxides."], "caution": "Some of these results are doubtful; see the notes after them.", "values": {"magnetic_order": "antiferromagnetic", "kind_of_order_is_decided_in_this_method": false, "net_moment_μB_per_formula_unit": 0.0, "site_moments_μB": {"Yb1": [0.93, -0.93], "Yb2": [0.94, -0.94]}, "with_spin_orbit": {"sizes_of_spin_moments_μB": {"Yb": 0.86}}, "without_it_on_the_same_k_points": {"sizes_of_spin_moments_μB": {"Yb": 0.94}}, "list_of_orders": [{"order": "spins opposed in all of the Yb1–Yb2 pairs at 3.76 Å, all of the Yb2–Yb2 pairs at 3.94 Å, none of the Yb1–Yb1 pairs at 6.59 Å and none of the Yb2–Yb2 pairs at 6.67 Å", "energy_meV_per_magnetic_atom": -0.5}, {"order": "spins opposed in all of the Yb1–Yb2 pairs at 3.76 Å, all of the Yb2–Yb2 pairs at 3.94 Å, none of the Yb1–Yb1 pairs at 6.59 Å and all of the Yb2–Yb2 pairs at 6.67 Å", "energy_meV_per_magnetic_atom": -0.5}, {"order": "spins opposed in all of the Yb1–Yb2 pairs at 3.76 Å, none of the Yb2–Yb2 pairs at 3.94 Å, all of the Yb1–Yb1 pairs at 6.59 Å and all of the Yb2–Yb2 pairs at 6.67 Å", "energy_meV_per_magnetic_atom": -0.5}, {"order": "the ground state's order (spins opposed in all of the Yb1–Yb2 pairs at 3.76 Å, all of the Yb2–Yb2 pairs at 3.94 Å, all of the Yb1–Yb1 pairs at 6.59 Å and all of the Yb2–Yb2 pairs at 6.67 Å)", "energy_meV_per_magnetic_atom": -0.4}, {"order": "parallel spins", "energy_meV_per_magnetic_atom": 0}]}, "structure": {"cell": {"a": 6.854, "b": 8.581, "c": 10.42, "alpha": 88.43, "beta": 86.63, "gamma": 74.73}, "sites": [["Yb", "2i", 0.0005, 0.2603, 0.2614], ["Yb", "2i", 0.4486, 0.4709, 0.3195], ["Te", "2i", 0.1271, 0.3494, 0.6047], ["Te", "2i", 0.1573, 0.804, 0.1348], ["Te", "2i", 0.2728, 0.396, 0.9811], ["Te", "2i", 0.2912, 0.8804, 0.4706], ["Te", "2i", 0.4362, 0.905, 0.8027], ["O", "2i", 0.0426, 0.3515, 0.0648], ["O", "2i", 0.0578, 0.8215, 0.5362], ["O", "2i", 0.0626, 0.2696, 0.7802], ["O", "2i", 0.0624, 0.0162, 0.1915], ["O", "2i", 0.1272, 0.4924, 0.3981], ["O", "2i", 0.2337, 0.4995, 0.6845], ["O", "2i", 0.3137, 0.7351, 0.7905], ["O", "2i", 0.3275, 0.2241, 0.2782], ["O", "2i", 0.3367, 0.7391, 0.2678], ["O", "2i", 0.3369, 0.5132, 0.1154], ["O", "2i", 0.3448, 0.9847, 0.6228], ["O", "2i", 0.4588, 0.1921, 0.0171], ["O", "2i", 0.4676, 0.6724, 0.4981]], "relaxed_in": "r²SCAN+rVV10", "starting_structure": "a measured one from the Crystallography Open Database"}, "ground_state": {"method": "r²SCAN+rVV10", "program": "dft", "energy_above_hull_meV_per_atom": 1}, "notes_on_the_results": {"notes": ["By their coarse meshes of k-points, the list's energies can be several meV off.", "The lowest orders that were compared lie within 1 meV per magnetic atom of each other, so in this method the crystal would order only below about 10 K, if at all, unless other pairs of spins couple more strongly.", "One compound that might be among its lowest competing phases, Yb₃Te₄O₁₁ (structure by analogy, space group P-1, with 36 atoms in its primitive cell), went uncalculated, so the energy above the hull may be too low.", "The magnetic order is undecided, since the lowest states are too close to rank with confidence. One of them has a net moment of 1.0 μB per formula unit, and the values are for another. Spins are opposed in all of the Yb1–Yb2 pairs at 3.76 Å and in all of the Yb2–Yb2 pairs at 3.94 Å. The spins form alternating (101) layers, 2.9 Å apart.", "This is the lowest state found from 35 collinear starts. The list's distances and energies, per Yb, are from rougher runs with fewer k-points, on the structure relaxed from parallel spins. With the full k-points, and relaxed only where that promised a gain, this state lies 0.4 meV per Yb below parallel spins. Relaxing this order promised next to no gain, so its structure is the one to which the parallel start relaxed. The list leaves out further states, from −0.5 up.", "The ground state's band edges weren't searched for again with spin–orbit coupling, so its gap with that may be too wide."]}}